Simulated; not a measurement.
{"formula": "Pb3ZrTi2O9", "space_group": "Cm", "property": "surface energy and band edges", "of": {"face": "(1 1 -1)", "terminations": ["Pb2O, with PbO2 at 0.15 Å beneath it as cut", "ZrTi2O6, with PbO2 at 1.94 Å beneath it as cut"]}, "method": {"name": "r²SCAN on a slab", "program": "dft"}, "notes": ["The slab's two sides differ, so its energy and stress are their means, and any pair of numbers is in the order of the terminations.", "The slab is bare and stoichiometric. A learned potential (PET-OMat) chose its cut.", "The values leave out spin–orbit coupling.", "The remaining notes are on the crystal's structure and ground state.", "The gap in r²SCAN is typically 20 to 30% too narrow, by our tests."], "caution": "Some of these results are doubtful; see the notes after them.", "values": {"mean_surface_energy_J_per_m2": null, "ionisation_energy_eV": null, "electron_affinity_eV": null}, "structure": {"cell": {"a": 10.277, "b": 5.603, "c": 7.035, "beta": 85.87}, "sites": [["Pb", "2a", 0, 0, 0], ["Pb", "2a", 0.3346, 0, 0.3257], ["Pb", "2a", 0.6577, 0, 0.6918], ["Zr", "2a", 0.976, 0, 0.4957], ["Ti", "2a", 0.3055, 0, 0.8242], ["Ti", "2a", 0.6511, 0, 0.1651], ["O", "2a", 0.1192, 0, 0.6615], ["O", "2a", 0.4409, 0, -0.0332], ["O", "2a", 0.7878, 0, 0.3039], ["O", "4b", 0.0345, 0.2623, 0.297], ["O", "4b", 0.1962, 0.2527, -0.0254], ["O", "4b", 0.358, 0.2449, 0.6414]], "relaxed_in": "r²SCAN", "starting_structure": "a calculated one from the Materials Project", "slab": {"atoms": 75, "thickness_A": 19.8, "surface_cell": {"a": 5.85, "b": 8.99, "gamma": 104.4}}}, "ground_state": {"method": "r²SCAN", "program": "dft", "energy_above_hull_meV_per_atom": 20, "magnetic_order": "none"}, "notes_on_the_results": {"notes": ["As cut, the slab has an electric field inside, from a polar cut or from charge that passes between its sides, and it wasn't relaxed. Another termination of this face needn't have one. Such a field tilts a slab's levels, and makes its energy depend on its thickness. So its figures are unreliable, and none is given as a value.", "The cut breaks 15.7 Pb–O (2.44 to 2.88 Å), 3.9 Ti–O (1.98 to 2.05 Å) and 2.0 Zr–O (2.09 Å) bonds per nm², besides 2.0 Pb–O (2.95 Å) contacts, for the two new faces together."], "on_the_method": {"known_error": "None applies, since it gives no value."}}, "run_times": {"this_property": ["The learned potential PET-OMat, first guess at the structure, which DFT may not use (15 atoms): 10 s on 4 vCPUs (Intel Xeon).", "The learned potential PET-OMat, screening and relaxations of candidate slabs, 6 runs (at most 128 atoms): from 49 s (1 face) to 21 min (13 faces) on 16 vCPUs, summing to 37 min.", "r²SCAN single point, 25 runs: from 14 s (30 atoms, 36 k-points) to 13 min (150 atoms, 35 k-points, cell with vacuum) on 16 vCPUs, summing to 68 min.", "r²SCAN single point, 4 runs (15 atoms): from 19 s (72 k-points) to 25 s (84 k-points) on 4 vCPUs (AMD EPYC), summing to 84 s.", "r²SCAN single point (180 atoms, 30 k-points, cell with vacuum): 11 min on 32 vCPUs (Intel Xeon).", "r²SCAN single point with band energies, 2 runs (15 atoms, bands at 1 k-point): 11 s (36 k-points) and 15 s (48 k-points) on 4 vCPUs (AMD EPYC).", "HSE06 single point with band energies (15 atoms, 48 k-points, bands at 4 k-points): 28 s on 16 vCPUs (AMD EPYC).", "Together these used 35 vCPU-hours.", "These runs were for 9 cuts of its faces together."]}}